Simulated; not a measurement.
{"formula": "GdRu2SiC", "space_group": "Cmcm", "property": "magnetic moments under pressure", "method": {"name": "r²SCAN, from cells of slightly less and more volume with the shape and atoms relaxed, at 0 K", "program": "dft", "known_error": "In our tests of r²SCAN on three strongly magnetic metals, the net moment's fall with pressure was within 12% of the measured one in two of them, but three times too small in YFe₂, and in 29 crystals whose d ln m/d ln V was 1 or more, another meta-GGA found no magnetic order in half, and typically differed by a factor of two in the rest."}, "notes": ["The remaining notes are on the crystal's structure and ground state.", "r²SCAN can choose the wrong magnetic order in a metal."], "structure": {"cell": {"a": 3.835, "b": 11.052, "c": 7.133}, "sites": [["Gd", "4c", 0, 0.4509, 0.25], ["Ru", "8f", 0, 0.1642, 0.0574], ["Si", "4c", 0, 0.7297, 0.25], ["C", "4a", 0, 0, 0]], "relaxed_in": "r²SCAN", "starting_structure": "a measured one from the Crystallography Open Database"}, "values": {"log_moment_slope_with_log_volume": 0.02, "hydrostatic_bulk_modulus_GPa": 190}, "ground_state": {"method": "r²SCAN", "program": "dft", "energy_above_hull_meV_per_atom": 0, "magnetic_order": "antiferromagnetic"}, "notes_on_the_results": {"notes": ["With 2% less and more volume (steps of 0.02 in ln V), and the shape and atoms relaxed, in the same magnetic order, the pressure changes by +3.98 and −3.63 GPa, which is a bulk modulus of 190 GPa. Each 1% of volume changes a by 0.44%, b by 0.24% and c by 0.31%.", "The integral of the spin density's size, which is 1.46 μB per atom, changes by −0.05% when squeezed and by +0.05% when stretched, so d ln m/d ln V is 0.02."]}, "run_times": {"this_property": ["r²SCAN relaxation in a fixed cell, 7 runs (20 atoms, 336 k-points, spin-polarised): from 78 s (2 steps) to 2.5 min (4 steps) on 16 vCPUs (AMD EPYC), summing to 13 min."]}}